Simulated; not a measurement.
{"subject": "Diffusion of one Ru adatom on Ni(111) under 1.5% of biaxial tension", "series": ["Adatoms on Ni(111) under 1.5% of biaxial tension, in which the adatom changes", "Ru adatoms on Ni(111), under strain, in which the biaxial strain changes"], "substrate": "The cell has Ni₆₄ and one adatom, in 10.20 × 10.20 Å at 60°, and is 22.0 Å high. It was cut from the fcc crystal (a = 3.554 Å in RPBE), with close-packed rows along x, and its lowest 32 atoms are held. In RPBE the slab's moments of over 0.3 μB are all parallel. The clean slab was relaxed in each semilocal method, also from one random shake, which found nothing lower by over 0.02 eV. No other reconstruction was tried, whatever the real face does.", "method": {"RPBE": "Plane-wave PAW in the DFT code, with a cutoff of 420 eV (the middle of a smooth one), 3 × 3 k-points centred on Γ, Gaussian smearing of 0.15 eV extrapolated to zero, and a dipole correction. Spin is collinear, with a free moment. Each site and saddle is converged to 0.03 eV/Å on DFT's own forces, and each saddle's DFT curvature along its path is negative or nearly zero, unless a doubt says otherwise. Forces had an SCF tolerance of 1e-6 eV an atom, which is looser than the default. Each energy had the default, and the program's search for lower electronic states. In a magnetic slab that search keeps the order of the slab's moments.", "r²SCAN+rVV10": "Converged in the same way at its own lattice constant (-2.5%), with a cutoff of 510 eV. Its points began at RPBE's, and it had no search of its own for other sites or paths.", "search": "The learned potential PET-OMat-S v1.0.0, corrected to this case's 11 RPBE points, proposed the structures. From 6 unlike places it found 2 sites and traced 2 paths between sites, and 4 exchanges with one surface atom, of which DFT followed the lowest if it came within about 0.6 eV of the hops. Every energy here is DFT's, but which sites a saddle joins, and the stability of each point in other directions, rest on that corrected potential. An exchange that DFT didn't follow can still end far below the adatom's lowest site.", "left_out": "The energies have no zero-point or thermal part, and no spin–orbit coupling. The cell is neutral, and the surface has no defects but those named."}, "known_errors": ["No measurement on a strained, capped, alloyed or partly covered metal was compared. Against 87 measured barriers on flat faces, mostly of metals, r²SCAN+rVV10's median error is 26% (0.08 eV), more often too high than too low, which misses our mark of 20%. Between cases that share an adatom or a substrate and differ by over 0.1 eV, it has the right order in 169 of 186 pairs, with a mean error of 47% of the mean difference. The measurements have errors too, and those of different laboratories sometimes differ severalfold. On the 67 that all three have, the median errors are 25% in r²SCAN+rVV10, 26% in PBEsol and 19% in RPBE.", "Against 26 measured adsorption energies of metal atoms, nearly all on metals, r²SCAN+rVV10's median error is 26% (0.53 eV; always guessing the measured median gives 15%), and it binds too strongly in 21. That misses our mark of 10%.", "A harder search from other starts, begun on another potential, was made for 24 random cases of this sort. It changed none of 31 barriers by over 0.03 eV, and 2 more had a value in only one of the searches. Rearranged structures are only met by chance, and it met one over 0.1 eV below the usual search's lowest in 1 of those cases. In one its lowest site was 1.6 eV (20%) higher.", "In 15 random cases on flat metals, two more layers with a finer k-mesh and more vacuum changed barriers by a mean of 0.01 eV (2% of their mean size) and at most 0.03 eV, and adsorption energies by a mean of 0.04 eV (1% or less of their mean size) and at most 0.14 eV. In 1 case the larger cell gave no barrier. In one more the two cells' lowest sites were unlike structures, 2.8 eV apart.", "In 11 random cases on flat metals, a wider cell changed barriers by a mean of 0.01 eV (3% of their mean size) and at most 0.07 eV, and adsorption energies by a mean of 0.04 eV (1% of their mean size) and at most 0.11 eV. In one more the two cells' lowest sites were unlike structures, 1.1 eV apart."], "meanings": "An adsorption energy is from the clean slab and the free atom, and is negative where the atom binds. A barrier for hopping is the highest saddle on the lowest route that was found from the adatom's lowest site to a copy of it, less that site's energy. A structure counts as rearranged, and not as a site, if an atom of the slab has left its place, or if the adatom lies over 2 Å below where it would touch the slab from above (by covalent radii).", "energies_eV": {"barrier for hopping, in the easiest direction": {"RPBE": 0.087, "r²SCAN+rVV10": 0.098}, "adsorption energy": {"RPBE": -4.008, "r²SCAN+rVV10": -4.659}}, "rates_per_second": {"about": "At 25, 100, 250 and 400 °C, for crossing one copy of that saddle from the site that its barrier counts from, by transition-state theory with no tunnelling or recrossing. Every method takes RPBE's prefactors, which treat the adatom alone, on a held slab, as a quantum harmonic oscillator. The prefactors haven't been checked against measurements, and an error of 0.1 eV in a barrier changes a rate 49-fold at 25 °C and 5.6-fold at 400 °C.", "hopping, in the easiest direction": {"prefactor": "2.1e12, 2.1e12, 2.1e12, 2.1e12 (from vibrations of 2.8, 2.8 and 5.5 THz at the site, and 3.6 and 5.5 THz across the saddle)", "RPBE": "7.3e10, 1.4e11, 3.1e11, 4.8e11", "r²SCAN+rVV10": "4.7e10, 1.0e11, 2.4e11, 4.0e11"}}, "routes_in_RPBE": {"barrier for hopping, in the easiest direction": "Routes of this height span the whole plane. On the corrected potential one of them has 2 moves, of 1.5 and 1.5 Å, and advances by (2.5, 0.0) Å."}, "sites_and_saddles_in_RPBE": {"lowest site": {"place": "an hcp hollow (above an atom of the second layer)", "nearest_neighbours_A": "3 Ni at 2.35", "height_over_the_clean_slab's_outermost_atom_A": 1.78, "most_displaced_atom_of_the_slab": "Ni, by 0.10 Å", "adatom's_Bader_charge_e": 0.03, "adatom's_Hirshfeld_moment_muB_along_the_top_layer's": 2.42, "change_in_the_work_function_eV": -0.46, "atoms_around_the_adatom_A": "Ru 0.00 0.00 0.00; Ni -1.36 0.78 -1.75; Ni 1.36 0.78 -1.75; Ni 0.00 -1.57 -1.75; Ni 0.00 2.94 -1.75; Ni -2.55 -1.47 -1.75; Ni 2.55 -1.47 -1.75; Ni 0.00 0.00 -3.78"}, "saddle of the hop": {"energy_over_the_lowest_site_eV": 0.087, "place": "a bridge", "nearest_neighbours_A": "2 Ni at 2.30, 1 Ni at 2.58", "height_over_the_clean_slab's_outermost_atom_A": 1.77, "most_displaced_atom_of_the_slab": "Ni, by 0.16 Å", "adatom's_Bader_charge_e": 0.03, "adatom's_Hirshfeld_moment_muB_along_the_top_layer's": 2.4, "change_in_the_work_function_eV": -0.46, "adatom's_rough_share_of_the_motion_along_the_path": 0.88, "atoms_around_the_adatom_A": "Ru 0.00 0.00 0.00; Ni -1.43 -0.15 -1.80; Ni 1.43 -0.15 -1.80; Ni 0.00 1.98 -1.65; Ni 0.00 -2.29 -1.67; Ni -2.58 2.07 -1.76; Ni 2.58 2.07 -1.76; Ni 0.00 -0.89 -3.77; Ni -2.58 -2.38 -1.77; Ni 2.58 -2.38 -1.77; Ni 1.28 1.31 -3.78; Ni -1.28 1.31 -3.78"}, "other site 1": {"energy_over_the_lowest_site_eV": 0.041, "place": "an fcc hollow (above no atom of the second layer)", "nearest_neighbours_A": "3 Ni at 2.35", "height_over_the_clean_slab's_outermost_atom_A": 1.81, "most_displaced_atom_of_the_slab": "Ni, by 0.08 Å", "adatom's_Bader_charge_e": 0.04, "adatom's_Hirshfeld_moment_muB_along_the_top_layer's": 2.42, "change_in_the_work_function_eV": -0.48, "atoms_around_the_adatom_A": "Ru 0.00 0.00 0.00; Ni -1.34 -0.77 -1.77; Ni 1.34 -0.77 -1.77; Ni 0.00 1.55 -1.77; Ni -2.55 1.48 -1.78; Ni 0.00 -2.95 -1.78; Ni 2.56 1.48 -1.78; Ni -1.27 0.74 -3.82; Ni 0.00 -1.47 -3.82; Ni 1.27 0.74 -3.82"}}, "clean_surface": {"work_function_eV": {"RPBE": 4.81, "r²SCAN+rVV10": 4.9}, "top_layer's_d_band_centre_from_the_Fermi_level_eV": {"RPBE": {"Ni": -1.37}}, "largest_Hirshfeld_moment_of_an_atom_muB": {"RPBE": 0.71, "r²SCAN+rVV10": 0.85}}, "free_atom": {"moment_muB": {"RPBE": 4.0, "r²SCAN+rVV10": 4.0}}, "run_times": ["r²SCAN+rVV10 relaxation of a bulk metal in the DFT code (1 atoms): 9 s on 8 vCPUs (AMD EPYC).", "r²SCAN+rVV10 relaxation of a clean slab (64 atoms): 590 s on 16 vCPUs (AMD EPYC).", "RPBE relaxation of a bulk metal in the DFT code (1 atoms): 8 s on 8 vCPUs (AMD EPYC).", "RPBE relaxation of a clean slab, 2 runs (64 atoms): 48 to 397 s each on 16 vCPUs (AMD EPYC, Intel Xeon).", "search for sites and paths on the learned potential PET-OMat-S v1.0.0 (65 atoms): 126 s on 8 vCPUs (Intel Xeon).", "RPBE single points that steer the search in the DFT code, 2 runs (65 atoms): 97 to 118 s each on 16 vCPUs (AMD EPYC, Intel Xeon).", "search for sites and paths on the learned potential PET-OMat-S v1.0.0, corrected to the DFT points so far, 3 runs (65 atoms): 68 to 156 s each on 8 vCPUs (AMD EPYC, Intel Xeon).", "RPBE points that settle a minimum, and its search for lower states, in the DFT code, 2 runs (65 atoms): 252 to 430 s each on 16 vCPUs (AMD EPYC, Intel Xeon).", "RPBE points that settle a saddle, and its search for lower states, in the DFT code (65 atoms): 483 s on 16 vCPUs (Intel Xeon).", "RPBE single point of a clean slab, with the search for lower states, in the DFT code (64 atoms): 233 s on 16 vCPUs (Intel Xeon).", "RPBE states of a free atom in the DFT code (1 atoms): 16 s on 8 vCPUs (AMD EPYC).", "RPBE single points for the adatom's vibrations in the DFT code, 2 runs (65 atoms): 292 to 387 s each on 16 vCPUs (AMD EPYC 9755, Intel Xeon 6975P-C).", "r²SCAN+rVV10 single point of a clean slab, with the search for lower states, in the DFT code (64 atoms): 931 s on 16 vCPUs (Intel Xeon).", "r²SCAN+rVV10 states of a free atom in the DFT code (1 atoms): 43 s on 8 vCPUs (AMD EPYC).", "r²SCAN+rVV10 points that settle a minimum, and its search for lower states, in the DFT code, 2 runs (65 atoms): 1,091 to 1,293 s each on 16 vCPUs (Intel Xeon).", "r²SCAN+rVV10 points that settle a saddle, and its search for lower states, in the DFT code (65 atoms): 786 s on 16 vCPUs (AMD EPYC)."]}